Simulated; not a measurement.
{"formula": "Cs2AgI3", "space_group": "Pnma", "property": "refractive index and optical absorption", "method": {"name": "r²SCAN+rVV10 by independent particles, moved to HSE06's gap, without excitons, local fields, phonons or spin–orbit coupling", "program": "dft", "known_error": "In our tests on 54 crystals with direct gaps over 1.2 eV, it missed the refractive index measured below the gap by 3% on average, while Abbe numbers were about a quarter too high, and absorption near the edge was often only half the measured."}, "notes": ["The onsets share the error of HSE06's gap. In our tests on 80 compounds of Cu or Ag, HSE06 missed the measured gap by 0.35 eV on average, and was usually too narrow.", "The remaining notes are on the crystal's structure and ground state.", "r²SCAN+rVV10 puts Cu's and Ag's filled d levels too high, so such a compound's gap is typically 1 to 2 eV too narrow, and can close.", "With spin–orbit coupling a gap in r²SCAN+rVV10 is usually too narrow, so it needn't be nearer the real one than the gap without."], "caution": "Some of these results are doubtful; see the notes after them.", "values": {"refractive_index_at_long_wavelengths": 1.87, "electronic_permittivity": 3.49, "refractive_index_at_589_nm": 1.92, "refractive_index_at_589_nm_by_polarisation": {"along a": 1.92, "along b": 1.93, "along c": 1.91}, "birefringence_at_long_wavelengths": 0.013, "birefringence_at_589_nm": 0.019, "abbe_number": 22, "onset_of_direct_absorption_at_1_per_μm_eV": 3.9, "onset_above_band_gap_eV": 0.07, "onset_of_direct_absorption_at_10_per_μm_eV": 4.46, "direct_absorption_at_589_nm_per_μm": 0, "efficiency_of_an_ideal_solar_cell_0.5_μm_thick_by_direct_absorption_percent": 0.1}, "structure": {"cell": {"a": 14.504, "b": 4.909, "c": 15.224}, "sites": [["Cs", "4c", 0.0151, 0.25, 0.1773], ["Cs", "4c", 0.1783, 0.25, 0.5185], ["Ag", "4c", 0.2565, 0.25, 0.8082], ["I", "4c", 0.1314, 0.25, 0.9517], ["I", "4c", 0.2771, 0.25, 0.2132], ["I", "4c", 0.4435, 0.25, 0.8645]], "relaxed_in": "r²SCAN+rVV10", "starting_structure": "a measured one from the Crystallography Open Database"}, "ground_state": {"method": "r²SCAN+rVV10", "program": "dft", "energy_above_hull_meV_per_atom": 0, "magnetic_order": "none"}, "notes_on_the_results": {"notes": ["Every transition is moved up by 0.66 eV, which makes the least direct gap 3.83 eV, as in HSE06. That is also its band gap.", "The transition across r²SCAN+rVV10's least direct gap, at Γ, is allowed: its Kane energy 2|p|²/m is 1.23 eV, as a mean over polarisations (0.00 along a, 0.00 along b and 3.7 along c). Another strong transition lies only 0.08 eV higher, and isn't counted.", "The polarisations' onsets lie close together: their spread, from where one reaches 1 per μm to where all do, is 0.08 eV.", "Up to 11 eV, the mean ε₂, smoothed by 0.1 eV, has peaks of 1.4 at 4.6 eV and 5.4 at 7.8 eV.", "Spin–orbit coupling, which is left out, narrows the least direct gap by 0.27 eV, and may move the onsets by as much.", "The remaining notes are on the crystal's structure and ground state.", "The ground state's band edges weren't searched for again with spin–orbit coupling, so its gap with that may be too wide."]}, "run_times": {"this_property": ["HSE06 single point with band energies (24 atoms, 6 k-points, bands at 6 k-points): 46 s on 32 vCPUs (AMD EPYC).", "r²SCAN+rVV10 single point with independent-particle optics (24 atoms, 20 k-points, 10-point k-mesh for the optics, 353 bands, k·p interpolation between the k-points): 89 s on 16 vCPUs (AMD EPYC).", "r²SCAN+rVV10 single point with independent-particle optics (24 atoms, 20 k-points, 1 k-point for the optics, 67 empty bands): 43 s on 16 vCPUs (AMD EPYC).", "Together these used 60 vCPU-minutes."]}}